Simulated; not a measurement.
{"formula": "BaSr4O5", "space_group": "C2/m", "property": "elastic stiffness", "method": {"name": "r²SCAN, from the stresses under strains of about 1% with the atoms relaxed, at 0 K", "program": "dft", "known_error": "In our tests of r²SCAN on semiconductors and insulators without moments, the bulk modulus was typically 6% from the measured one (167 crystals), and the shear modulus 4%, mostly too high (57)."}, "notes": ["The constants are the independent ones, in Voigt's notation, with x along a and y in the plane of a and b.", "The first three moduli are a polycrystal's, as Hill's means of Reuss's and Voigt's bounds, and they give the sound speeds and the Debye temperature. The hydrostatic bulk modulus is a single crystal's, in the limit of zero pressure. The minimum conductivity is Cahill's estimate of what vibrations alone would carry in the same solid fully disordered, at high temperature, and isn't the crystal's.", "An elastically stable crystal can still have unstable vibrations.", "The remaining notes are on the crystal's structure and ground state.", "The gap in r²SCAN is typically 20 to 30% too narrow, by our tests."], "structure": {"cell": {"a": 12.295, "b": 3.698, "c": 9.095, "beta": 119.55}, "sites": [["Ba", "2a", 0, 0, 0], ["Sr", "4i", 0.1982, 0, 0.7963], ["Sr", "4i", 0.399, 0, 0.5952], ["O", "2c", 0, 0, 0.5], ["O", "4i", 0.2038, 0, 0.309], ["O", "4i", 0.3943, 0, 0.108]], "relaxed_in": "r²SCAN", "starting_structure": "a calculated one from the Alexandria database"}, "values": {"bulk_modulus_GPa": 88.2, "shear_modulus_GPa": 53.1, "young_modulus_GPa": 133, "poisson_ratio": 0.25, "elastically_stable": true, "elastic_constants_GPa": {"C11": 155, "C12": 56.2, "C13": 54.0, "C22": 158, "C23": 50.1, "C33": 160, "C44": 50.8, "C55": 54.3, "C66": 57.3, "C15": -2.3, "C25": -4.4, "C35": 4.9, "C46": -4.2}, "density_g_per_cm3": 5.24, "hydrostatic_bulk_modulus_GPa": 88.2, "bulk_modulus_bounds_GPa": [88.2, 88.2], "shear_modulus_bounds_GPa": [52.9, 53.3], "universal_anisotropy_index": 0.04, "bulk_over_shear_modulus": 1.66, "young_moduli_along_x_y_z_GPa": [126, 130, 134], "linear_compressibilities_along_x_y_z_per_TPa": [3.75, 3.8, 3.79], "longitudinal_sound_speed_km_per_s": 5.51, "transverse_sound_speed_km_per_s": 3.18, "mean_sound_speed_km_per_s": 3.53, "debye_temperature_K": 402, "minimum_lattice_thermal_conductivity_W_per_m_K": 0.96}, "ground_state": {"method": "r²SCAN", "program": "dft", "energy_above_hull_meV_per_atom": 17, "magnetic_order": "none"}, "run_times": {"this_property": ["r²SCAN relaxation in a fixed cell for the elastic constants, 8 runs (10 atoms, 108 k-points): from 7 s to 9 s (both of those: 3 steps) on 16 vCPUs (AMD EPYC), summing to 64 s."]}}